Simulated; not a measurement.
{"formula": "MnPtGe", "space_group": "Pnma", "property": "magnetic ground state among collinear orders", "method": {"name": "r²SCAN", "program": "dft", "known_error": "On metals of V to Ni other than oxides and halides in our tests, it told rightly whether a magnet has a net moment or is an antiferromagnet in 82 of 96, made strong magnets' net moments 14% too large on average, and gave moments to 13 of 22 that have no magnetic order. Its competing phases and elements may have used any of our builds. Put on one zero, their energies agreed within 0.13 meV per atom in nine of ten, but about one magnetic run in fifty ended in another state."}, "notes": ["The moments are spins alone, and a site's is that within a sphere whose radius is about 0.4 of its atom's shortest bond.", "The values with spin–orbit coupling rest on a further run, with no atom moved and the spins started along c. All the others leave it out.", "Plain r²SCAN's moments in the antiferromagnetic metals that we tested were about right where the measured ones are large, but 1 to 2 μB too high where those are about 2 μB or less. Plain r²SCAN also gives moments, small or large, to many metals that have no magnetic order.", "r²SCAN's large moments on Mn made several metals' volumes over 5% too large in our tests."], "caution": "Some of these results are doubtful; see the notes after them.", "values": {"magnetic_order": "antiferromagnetic", "kind_of_order_is_decided_in_this_method": true, "net_moment_μB_per_formula_unit": 0.0, "site_moments_μB": {"Mn": [4.15, -4.15], "Pt": [0.05, -0.05]}, "with_spin_orbit": {"sizes_of_spin_moments_μB": {"Mn": 4.15}}, "without_it_on_the_same_k_points": {"sizes_of_spin_moments_μB": {"Mn": 4.15}}, "list_of_orders": [{"order": "the ground state's order (spins opposed in half of the Mn–Mn pairs at 3.19 Å, none at 3.45 Å and none at 7.14 Å)", "energy_meV_per_magnetic_atom": -77}, {"order": "spins opposed in half of the Mn–Mn pairs at 3.19 Å, none at 3.45 Å and all at 7.14 Å", "energy_meV_per_magnetic_atom": -74}, {"order": "spins opposed in all of the Mn–Mn pairs at 3.19 Å, half at 3.45 Å and half at 7.14 Å", "energy_meV_per_magnetic_atom": -58}, {"order": "spins opposed in all of the Mn–Mn pairs at 3.19 Å, all at 3.45 Å and all at 7.14 Å", "energy_meV_per_magnetic_atom": -32}, {"order": "parallel spins", "energy_meV_per_magnetic_atom": 0}]}, "measured": ["Measured on MnPtGe (P-62c): saturation moment per atom 1.1 μB (powder, 1.8 K, SQUID magnetometry)."], "structure": {"cell": {"a": 6.355, "b": 3.871, "c": 7.89}, "sites": [["Mn", "4c", -0.0314, 0.25, 0.1655], ["Pt", "4c", 0.224, 0.25, 0.637], ["Ge", "4c", 0.3307, 0.25, 0.9385]], "relaxed_in": "r²SCAN", "starting_structure": "a calculated one from the Alexandria database"}, "ground_state": {"method": "r²SCAN", "program": "dft", "energy_above_hull_meV_per_atom": 21}, "notes_on_the_results": {"notes": ["By their coarse meshes of k-points, the list's energies can be several meV off.", "The crystal's relaxation moved far from the starting structure.", "Spins are opposed in half of the Mn–Mn pairs at 3.28 Å and in none at 3.45 Å. The spins form (010) layers 1.9 Å apart, two up and two down.", "This is the lowest state found from 22 collinear starts. The list's distances and energies, per Mn, are from rougher runs with fewer k-points, on one structure close to the final one. With the two compared states relaxed and with the full k-points, this state lies 50 meV per Mn below parallel spins. The list leaves out further states, from −19.1 up.", "In its magnetic order, a distortion shifts atoms by up to 0.02 Å, which is averaged out in the structure that is given."]}}